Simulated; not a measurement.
{"formula": "PbFe2(AsO4)2(OH)2", "space_group": "C2/m", "property": "dielectric response", "method": {"name": "r²SCAN+U (U = 2.5 eV on Fe) finite displacements for the vibrations and the Born charges, by forces and Berry phases, and HSE06 perturbation theory for the electronic permittivity, at 0 K, in its magnetic order", "program": "dft", "known_error": "In our tests of this method on magnetic insulators in which HSE06 gave a value, most of them with a U, the electronic permittivity was typically 5% from the measured one (12 crystals, whose mean errors reached 10%), and the static one typically 7% (15, many measured at room temperature, whose mean errors reached 21%), but no tested crystal was molecular or hydrogen-bonded."}, "notes": ["Perturbation theory here doesn't take r²SCAN with spin, so the electronic permittivity is HSE06's, on the same structure.", "Harmonic stretches of bonds to H lie several per cent above the real ones.", "Any group that turns in the real crystal, and would add to the static permittivity, is held here in one orientation.", "The indices and the reflectance, at normal incidence, hold well below the gap and above the vibrations, and the polarisability is by Clausius and Mossotti's relation. A single permittivity is a mean over directions, and the single index and the reflectance follow from the mean electronic permittivity. The principal indices are listed lowest first, and the birefringence is their spread.", "Tensors have x along a and y in the plane of a and b, and a Born tensor is that of the atom at its site's listed position, with a row for each direction of the field. An element's sites are numbered in the structure's order.", "The listed frequencies are harmonic, at Γ and transverse, with each degenerate set given once. Stability away from Γ wasn't calculated.", "The values leave out spin–orbit coupling.", "The remaining notes are on the crystal's structure and ground state.", "In our tests on oxides, the gap in r²SCAN with a U missed measured ones by 0.5 eV on average, and was about as often too wide as too narrow.", "r²SCAN+U can choose the wrong magnetic order, or give one to a crystal that really has none."], "values": {"static_permittivity": 18.0, "electronic_permittivity": 3.94, "ionic_permittivity": 14.1, "refractive_index": 1.99, "principal_refractive_indices": [1.926, 2.006, 2.024], "birefringence": 0.098, "reflectance_below_the_gap": 0.109, "electronic_polarisability_Å3_per_formula_unit": 23.4, "static_permittivity_tensor": [[19.7, 0, -1.0], [0, 17.3, 0], [-1.0, 0, 17.0]], "electronic_permittivity_tensor": [[3.8, 0, 0.14], [0, 4.1, 0], [0.14, 0, 3.93]], "born_charges_e": [{"site": "Pb", "mean": 3.47, "tensor": [[3.66, 0, -0.4], [0, 3.26, 0], [0.04, 0, 3.49]]}, {"site": "Fe", "mean": 3.78, "tensor": [[3.24, -0.6, 0.64], [0, 4.44, -0.69], [0.33, 0.03, 3.66]]}, {"site": "H", "mean": 0.68, "tensor": [[0.42, 0, -0.31], [0, 0.26, 0], [-0.08, 0, 1.35]]}, {"site": "As", "mean": 3.86, "tensor": [[4.34, 0, 0.32], [0, 3.76, 0], [-0.03, 0, 3.48]]}, {"site": "O1", "mean": -1.8, "tensor": [[-1.25, 0, 0.36], [0, -2.48, 0], [0.37, 0, -1.68]]}, {"site": "O2", "mean": -1.89, "tensor": [[-2.27, 0, -0.33], [0, -1.12, 0], [-0.52, 0, -2.3]]}, {"site": "O3", "mean": -2.18, "tensor": [[-2.51, 0, 0.8], [0, -1.91, 0], [0.78, 0, -2.13]]}, {"site": "O4", "mean": -2.09, "tensor": [[-1.9, 0.81, -0.63], [0.78, -2.29, -0.1], [-0.44, -0.17, -2.07]]}], "infrared_active_frequencies_cm-1": [55, 55, 76, 99, 110, 170, 180, 214, 224, 227, 233, 252, 294, 315, 378, 399, 429, 438, 476, 533, 695, 732, 764, 794, 879, 1007, 3438], "permittivity_that_each_adds": [2.38, 3.01, 2.37, 0.02, 0.01, 0.0, 0.6, 0.89, 0.11, 0.34, 0.43, 1.26, 0.16, 0.32, 0.11, 0.0, 0.43, 0.73, 0.05, 0.09, 0.14, 0.2, 0.19, 0.11, 0.07, 0.03, 0.03], "other_optical_frequencies_cm-1": [143, 148, 163, 201, 228, 257, 276, 342, 379, 381, 412, 459, 487, 513, 697, 751, 793, 815, 881, 1009, 3450], "highest_polar_longitudinal_frequency_cm-1": 3477}, "measured": ["Measured on PbFe2(AsO4)2(OH)2 (carminite, Cccm): refractive index 2.06 (at 589 nm, greatest principal value).", "Measured on PbFe2(AsO4)2(OH)2 (carminite, Cccm): refractive index 2.06 (at 589 nm, greatest principal value, natural mineral, Cornwall).", "Measured on PbFe2(AsO4)2(OH)2 (carminite, Cccm): refractive index 2.07 (at 589 nm, middle principal value, natural mineral, Mapimi).", "Measured on PbFe2(AsO4)2(OH)2 (carminite, Cccm): size of the birefringence 0.01 (single crystal, at 589 nm)."], "structure": {"cell": {"a": 9.109, "b": 6.23, "c": 7.624, "beta": 114.01}, "sites": [["Pb", "2a", 0, 0, 0], ["Fe", "4f", 0.25, 0.25, 0.5], ["H", "4i", 0.2156, 0, 0.7383], ["As", "4i", 0.4194, 0, 0.2155], ["O", "4i", 0.1776, 0, 0.5983], ["O", "4i", 0.283, 0, 0.991], ["O", "4i", 0.3121, 0, 0.3591], ["O", "8j", 0.0353, 0.2761, 0.269]], "relaxed_in": "r²SCAN+U (U = 2.5 eV on Fe)", "starting_structure": "a measured one from the Crystallography Open Database"}, "ground_state": {"method": "r²SCAN+U", "program": "dft", "energy_above_hull_meV_per_atom": 6, "magnetic_order": "antiferromagnetic"}, "notes_on_the_results": {"notes": ["Of the 14.1 that the ions add to the mean permittivity, 3.01 comes from the vibration at 55 cm⁻¹ (kinetic energy 66% Pb, 13% O, 12% As and 10% Fe), 2.38 from that at 55 cm⁻¹ (46% Pb and 38% O) and 2.37 from that at 76 cm⁻¹ (65% Pb, 18% O and 13% As). The polar vibrations' mean frequency, weighted by what each adds and taken over inverse squares, is 78 cm⁻¹.", "The lowest optical vibration's kinetic energy is 46% Pb and 38% O, and the highest one's 94% H.", "The structure's symmetry forbids piezoelectricity.", "For comparison, the crystal was relaxed again and calculated wholly in PBEsol, with a U of 3.5 eV on Fe. Its volume there is 0.6% smaller. Its gap on the k-mesh is then 1.75 eV. That gives a mean electronic permittivity of 4.93 and a static one of 18.9, with the lowest vibration at 55 cm⁻¹. That relaxation, and any run in PBEsol with phonons or Berry phases, count in this record's times, but not in its values."]}, "run_times": {"this_property": ["r²SCAN+U finite-difference Γ-point phonons with their ground state (34 atoms, 36 k-points, spin-polarised): 7.0 min on 16 vCPUs (AMD EPYC).", "r²SCAN+U single point with Berry-phase polarisation, 32 runs (34 atoms, 80 k-points, spin-polarised): 28 s to 1.9 min each on 16 vCPUs, summing to 42 min.", "HSE06 single point (34 atoms, 18 k-points, spin-polarised): 2.2 min on 16 vCPUs (Intel Xeon).", "HSE06 DFPT permittivity and Born charges with their ground state (34 atoms, 18 k-points, further k-points of its own for the field's response, spin-polarised): 9.8 min on 32 vCPUs (Intel Xeon).", "PBEsol+U single point (34 atoms, 24 k-points, spin-polarised): 20 s on 4 vCPUs (AMD EPYC).", "PBEsol+U single point (34 atoms, 100 k-points, spin-polarised): 18 s on 16 vCPUs (AMD EPYC).", "PBEsol+U relaxation (34 atoms, 24 k-points, spin-polarised, 9 steps): 22 s on 16 vCPUs (AMD EPYC).", "PBEsol+U single point with band energies, 2 runs (34 atoms, 100 k-points, spin-polarised): 26 s (bands at 10 k-points) and 39 s (bands at 72 k-points) on 16 vCPUs (AMD EPYC).", "PBEsol+U DFPT Γ-point phonons, permittivity and Born charges with their ground state (34 atoms, 36 k-points, further k-points of its own for the field's response, spin-polarised): 2.5 min on 16 vCPUs (AMD EPYC).", "PBEsol+U DFPT Γ-point phonons with their ground state (34 atoms, 150 k-points, spin-polarised): 7.2 min on 16 vCPUs (AMD EPYC).", "Together these used 22 vCPU-hours."]}}